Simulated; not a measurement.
{"film": "amorphous Ga₂O₃", "guest": "K", "method": "Plane-wave PAW DFT in our DFT code, at Γ, in fixed periodic cells with one added atom of the guest. Many starts were proposed by a learned potential, and r²SCAN found every structure here, with a cutoff of 330 eV, coarse grids and a held total spin. Energies are single points at those structures, with a free spin and the program's search for lower electronic states, in r²SCAN, r²SCAN+rVV10 and PBEsol at 570 eV, and in HSE06 and DD-PBE0 at 510 eV. (The cutoffs are smooth, and the program's warnings quote their upper ends, 10% higher.) Another method may prefer another site, spin or path than r²SCAN's. DD-PBE0 is PBE0 with 1/ε∞ of exact exchange, here 0.29. A full shell with a wide gap was tested for a magnetic state only in r²SCAN. There is no spin–orbit coupling, and no thermal or zero-point term. A cell's highest filled and lowest empty Kohn–Sham levels are given where they lie at the guest, shifted for its images, which can put them outside the gap.", "cells": "The film is modelled by 6 periodic cells, with no surface, which were chosen from 8 for a low energy and a wide gap. First the learned potential PET-MAD-S 1.6 quenched them from the melt at a median rate of about 50 K/ps, with springs to keep hot anions from pairing. r²SCAN, in an earlier build of our DFT code, then aged each by keeping whichever of over 100 local disturbances lowered it, and r²SCAN+rVV10 relaxed it to zero stress. This record uses 2 of them.", "check_against_measurements": "We found no measured energy of solution or charge level to check these against. Ten ions' bonds in silica, two silicate glasses and As₂Se₃ were a mean of 3.7% from those in X-ray absorption, and mostly too long, which missed our mark of 3%. The measured ions have compensating charges nearby, which these lack, and six are in a glass of another composition.", "known_errors": "Cells scatter by a median 0.14 eV, and in 10 trials another seed's first search moved the stablest energy by a mean of 0.15 eV (each about 6% of a typical one), and at worst by 0.65 eV. In cells four times as large, 9 energies at charge +1 moved by a mean of 0.02 eV (about 1%), 16 at +2 by 0.10 eV (2%), and 10 at higher charges by 0.25 eV (5%), and at worst by 0.53 eV. About a tenth of charged sites have a potential that is centred away from the guest, and can be further off. VASP's r²SCAN, at the same structures, differed from 21 energies of solution by a mean of 0.04 eV (1.5%). A search twice as hard found a site over 0.1 eV lower for 16 of 81 charges, and ended that much higher for 3. Real films have rarer and deeper sites, and other defects, than a few small cells do, and their density may differ.", "film_alone": {"atoms_in_a_cell": {"Ga": 42, "O": 63}, "density_g_per_cm3": 5.33, "r²SCAN_permittivity_at_Γ_as_a_median_of_three_cells": {"static": 11.27, "optical": 3.47}, "gap_at_Γ_eV": {"r²SCAN": 2.6, "r²SCAN+rVV10": 2.55, "PBEsol": 1.95, "HSE06": 3.78, "DD-PBE0": 4.93}}, "definitions": "An energy of solution is that of moving one atom from its own crystal (bcc K, relaxed in each semilocal method on a dense mesh), or from the vacuum, to the lowest site found in a cell. Any electrons go to or from the middle of that method's gap. A real contact sets another Fermi level, and each eV higher adds the charge × 1 eV, so a negative energy needn't mean that the metal dissolves. A charge is the whole cell's, and needn't be the guest's oxidation state. Its images are corrected by Kumagai and Oba's scheme. Charges from 0 to +1 were tried. A learned potential relaxed over 100 starts in a cell, in its voids and its bonds, and at each charge r²SCAN relaxed the lowest few and some others. The guest replaces no atom, so a slow reaction with the film could end lower. A charge has values only if r²SCAN leaves no loose electron, hole or spin in the film in at least half of the cells, though the film's own bonds may take up or give a pair of electrons. A level under 0 or over the gap lies in a band. Two of the film's atoms count as bonded up to 0.33 Å over their covalent radii's sum, unless both are Si, Ge, B or P and they share two or more N, O or C neighbours. A bond is listed as broken or made only if their distance also changes by over 0.5 Å, and a metal's contacts with metals, Si or Ge aren't listed.", "stablest_charge_at_mid-gap": {"r²SCAN": "+1", "r²SCAN+rVV10": "+1", "PBEsol": "+1", "HSE06": "+1", "DD-PBE0": "+1"}, "its_mean_energy_of_solution_eV": {"from_its_crystal": {"r²SCAN": -3.13, "r²SCAN+rVV10": -3.4, "PBEsol": -3.01}, "from_the_free_atom": {"r²SCAN": -3.97, "r²SCAN+rVV10": -4.32, "PBEsol": -3.93, "HSE06": -3.84, "DD-PBE0": -3.96}}, "references'_moments_μB": {"the_free_atom": 1.0}, "methods_agree_on": {"the_sign_from_its_crystal": true, "the_sign_from_the_free_atom": true}, "by_charge": {"+1": {"mean_from_its_crystal_eV": {"r²SCAN": -3.13, "r²SCAN+rVV10": -3.4, "PBEsol": -3.01}, "mean_from_the_free_atom_eV": {"r²SCAN": -3.97, "r²SCAN+rVV10": -4.32, "PBEsol": -3.93, "HSE06": -3.84, "DD-PBE0": -3.96}, "r²SCAN_lowest_sites": {"cell 1": {"from_its_crystal_eV": -3.42, "charge_correction_in_that_eV": 0.22, "film's_bonds_changed": "none", "neighbours_Å": "O 2.64, O 2.69, O 2.75, O 2.86, O 2.87, O 2.95, O 3.17, O 3.21", "guest's_Bader_charge_e": 0.86, "cell's_moment_μB": 0, "atoms_within_3.6_Å_of_the_guest_xyz": "O -2.36 -0.43 -1.10; O 1.60 -2.16 0.19; O 0.69 -1.30 -2.32; O 0.85 2.38 1.34; O 1.94 -0.05 2.12; O 1.10 2.22 -1.60; O -0.80 0.40 3.04; O -2.46 1.35 1.54; Ga 2.31 -1.68 -1.47; Ga -3.22 0.78 -0.10; Ga -0.78 2.21 2.35; Ga 0.65 -0.61 3.29; Ga -2.92 -2.04 -0.45"}, "cell 2": {"from_its_crystal_eV": -2.84, "charge_correction_in_that_eV": 0.22, "film's_bonds_changed": "none", "neighbours_Å": "O 2.44, O 2.61, O 2.68, O 2.76, O 2.80, O 2.87, O 2.88, Ga 3.03", "guest's_Bader_charge_e": 0.84, "cell's_moment_μB": 0, "atoms_within_3.6_Å_of_the_guest_xyz": "O 2.36 0.58 0.21; O -1.50 1.50 1.53; O -0.29 0.39 -2.64; O 0.23 -2.74 -0.13; O -1.94 -1.48 1.36; O 0.77 -1.62 2.24; O -0.05 2.74 -0.87; Ga -1.64 -2.54 -0.11; Ga -1.04 3.05 0.61; O -2.53 -1.61 -1.38; O 2.05 -1.45 -2.15; Ga -0.83 2.19 -2.37; Ga -2.84 0.14 1.75; Ga -2.12 -0.32 -2.64; O 0.91 2.76 1.81; Ga 2.48 2.27 0.96; Ga -0.44 1.51 3.13; Ga 3.29 -0.73 1.13"}}}}, "charges_with_no_value": {"0": "In r²SCAN an electron lies in the film, away from the guest, in most or all of the cells."}, "run_times": ["the guest's starting places, by geometry alone, 2 runs: 5 s each on 4 vCPUs (AMD EPYC).", "relaxations with a learned potential, and not DFT, 8 runs (106 atoms): 6 to 20 s each on one shared H100.", "relaxations at each charge, in r²SCAN at the searches' cutoff, in our DFT code, 2 runs (106 atoms): 185 to 349 s each on 8 vCPUs (AMD EPYC).", "single points in r²SCAN, then r²SCAN+rVV10, then PBEsol, with the search for lower states, in our DFT code, 4 runs (105 to 106 atoms): 54 to 516 s each on 8 vCPUs (AMD EPYC, Intel Xeon).", "single points in HSE06, then DD-PBE0, with the search for lower states, in our DFT code, 2 runs (105 atoms): 13 s each on one H200.", "single points in HSE06, then DD-PBE0, with the search for lower states, in our DFT code (106 atoms): 163 s on 16 vCPUs (AMD EPYC).", "relaxations of the film with the guest taken out, in r²SCAN at the searches' cutoff, in our DFT code, 2 runs (105 atoms): 124 to 191 s each on 4 vCPUs (Intel Xeon).", "single points in HSE06, then DD-PBE0, with the search for lower states, in our DFT code (106 atoms): 21 s on one H100.", "the free atom in r²SCAN, in our DFT code (1 atoms): 40 s on 8 vCPUs (AMD EPYC).", "the free atom in r²SCAN+rVV10, in our DFT code (1 atoms): 37 s on 8 vCPUs (AMD EPYC).", "the free atom in PBEsol, in our DFT code (1 atoms): 19 s on 8 vCPUs (AMD EPYC).", "the free atom in HSE06, in our DFT code (1 atoms): 25 s on 8 vCPUs (AMD EPYC).", "the free atom in DD-PBE0, in our DFT code (1 atoms): 43 s on 8 vCPUs (AMD EPYC).", "the guest's own crystal, relaxed in r²SCAN, in our DFT code (1 atoms): 12 s on 8 vCPUs (AMD EPYC).", "the guest's own crystal, relaxed in r²SCAN+rVV10, in our DFT code (1 atoms): 15 s on 8 vCPUs (AMD EPYC).", "the guest's own crystal, relaxed in PBEsol, in our DFT code (1 atoms): 11 s on 8 vCPUs (AMD EPYC)."]}